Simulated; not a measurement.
{"formula": "Ca3AgIn2", "space_group": "Cmmm", "property": "relaxed structure and formation energy", "method": {"name": "r²SCAN", "program": "dft", "known_error": "On alloys and other crystals with few anions or none in our tests, it missed measured formation enthalpies by 0.05 eV per atom and volumes by 1.5% on average. Its competing phases and elements may have used any of our builds. Put on one zero, their energies agreed within 0.13 meV per atom in nine of ten, but about one magnetic run in fifty ended in another state."}, "notes": ["A learned potential took the relaxation's first steps, and DFT finished it. No distortion of lower symmetry was looked for, except any that an order of spins or orbitals brings, so the crystal may be unstable against one.", "The hull is built from a list of measured and predicted phases of these elements, in the same method. Most of those were relaxed by a learned potential and then loosely by DFT, which in a few left the potential's cell as it was.", "In our tests the cohesive energies of 22 transition metals missed by 0.4 eV per atom on average, and a compound carries its elements' errors in proportion.", "The states at the Fermi level are averaged over about 0.1 eV.", "A label such as Ca1 counts that element's sites, in the structure's order.", "The formation energy is relative to fcc Ca, fcc Ag and tetragonal In.", "Our list of phases has no other structure of this formula, so none was compared."], "structure": {"cell": {"a": 5.341, "b": 16.046, "c": 3.803}, "sites": [["Ca", "2a", 0, 0, 0], ["Ca", "4i", 0, 0.3419, 0], ["Ag", "2c", 0.5, 0, 0.5], ["In", "4j", 0, 0.1737, 0.5]], "relaxed_in": "r²SCAN", "before_relaxation": {"source": "a calculated one from the Alexandria database", "space_group": "Cmmm", "cell": {"a": 5.349, "b": 16.063, "c": 3.852}, "sites": [["Ca", "2a", 0, 0, 0], ["Ca", "4i", 0, 0.3416, 0], ["Ag", "2c", 0.5, 0, 0.5], ["In", "4j", 0, 0.1738, 0.5]]}}, "values": {"formation_energy_eV_per_atom": -0.477, "energy_above_hull_meV_per_atom": 15, "cohesive_energy_eV_per_atom": 2.8, "band_gap_eV": 0.0, "states_at_fermi_level_per_eV_per_atom": 0.52, "unenhanced_sommerfeld_coefficient_mJ_per_K2_per_mol_of_atoms": 1.23, "density_g_per_cm3": 4.66, "volume_Å3_per_atom": 27.16, "magnetic_order": "none", "dimensions_of_bonding": 3, "is_polar": false, "nearest_neighbours_Å": {"Ca–Ag": 3.17, "Ca–In": 3.29}, "neighbours": {"Ca1": "4 Ag at 3.28 Å, 4 In at 3.37 Å and 6 Ca (4 at 3.68 and 2 at 3.80 Å)", "Ca2": "2 Ag at 3.17 Å, 6 In (4 at 3.29 and 2 at 3.30 Å) and 4 Ca (2 at 3.68 and 2 at 3.80 Å)", "Ag": "8 Ca (4 at 3.17 and 4 at 3.28 Å) [cube]", "In": "8 Ca (4 at 3.29, 2 at 3.30 and 2 at 3.37 Å) and 2 In at 3.62 Å"}, "shortest_distances_of_other_pairs_Å": {"Ag–Ag": 3.8, "Ag–In": 3.86}, "lowest_mixture_of_other_formulas": [{"formula": "CaIn", "space_group": "I4/mmm", "share_of_atoms": 0.667, "formation_energy_eV_per_atom": -0.586, "structure_is_from": "the Materials Project"}, {"formula": "CaAg", "space_group": "Cmcm", "share_of_atoms": 0.333, "formation_energy_eV_per_atom": -0.306, "structure_is_from": "the Materials Project"}], "energy_above_that_mixture_meV_per_atom": 15}, "notes_on_the_results": {"notes": ["The relaxed crystal is itself among the listed phases, one from Alexandria.", "No moments survive from a start with parallel spins."]}, "run_times": {"relaxation_and_ground_state": ["The learned potential PET-MAD, first guess at the structure, which DFT may not use (6 atoms): 12 s on 4 vCPUs (AMD EPYC).", "r²SCAN single point, 4 runs (6 atoms): from 9 s (240 k-points, light settings) to 17 s (240 k-points, spin-polarised, light settings) on 4 vCPUs (AMD EPYC), summing to 55 s.", "r²SCAN relaxation (6 atoms, 240 k-points, 5 steps): 20 s on 4 vCPUs (AMD EPYC).", "r²SCAN relaxation (6 atoms, 486 k-points, 5 steps): 15 s on 16 vCPUs (AMD EPYC).", "r²SCAN single point with band energies (6 atoms, 270 k-points, bands at 215 k-points): 8 s on 16 vCPUs (AMD EPYC).", "Together these used 12 vCPU-minutes."]}}